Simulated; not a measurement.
{"formula": "Rb2NpW3O12", "space_group": "R-3m", "property": "electric field gradients and quadrupole couplings", "method": {"name": "r²SCAN+U (U = 1 eV on Np and 3 eV on W)", "program": "dft", "known_error": "In our tests on 74 crystals, none a known magnet or with a U, 83 quadrupole couplings lay typically 10% from the measured ones, but small ones can be far off, and in four salts with nearly degenerate d orbitals Fe's Mössbauer splittings were mostly 1.6 to 3 times too large."}, "notes": ["The gradients are for atoms at rest. Vzz is the tensor's principal value of largest size. A coupling is the size of eQVzz/h, for the isotope's tabulated quadrupole moment Q (Stone, IAEA, INDC(NDS)-0833, 2021). A site's number counts its element's sites in the structure's order.", "Spin–orbit coupling is left out, which can move the gradients at and beside Np and W. In our tests it moved some heavy elements' by next to nothing, and Bi's in Bi₂Se₃ by over half.", "We haven't compared a gradient at W with measurement, so the known error doesn't cover it.", "The remaining notes are on the crystal's structure and ground state.", "The ground state's moments on neptunium are the spins alone, without the orbital moments that spin–orbit coupling brings. The real moments on neptunium, and their order, may be quite different, or they may vanish.", "With spin–orbit coupling a gap in r²SCAN+U is usually too narrow, so it needn't be nearer the real one than the gap without.", "r²SCAN+U can choose the wrong magnetic order, or give one to a crystal that really has none."], "caution": "Some of these results are doubtful; see the notes after them.", "structure": {"cell": {"a": 7.365, "c": 18.758}, "sites": [["Rb", "6c", 0, 0, 0.372], ["Np", "3a", 0, 0, 0], ["W", "9d", 0.5, 0, 0.5], ["O", "18h", 0.1222, 0.8778, 0.1782], ["O", "18h", 0.1437, 0.8563, 0.9327]], "relaxed_in": "r²SCAN+U (U = 1 eV on Np and 3 eV on W)", "starting_structure": "a calculated one from the Alexandria database"}, "values": {"sites": {"Rb": {"Vzz_1e21_V_per_m2": -0.63, "asymmetry": 0.2, "Vzz_axis": "along c", "isotope": "87Rb", "quadrupole_coupling_size_MHz": 2.03, "highest_NQR_line_MHz": 1.02}, "Np": {"Vzz_1e21_V_per_m2": null}, "W": {"Vzz_1e21_V_per_m2": -24.4, "asymmetry": 0.32}, "O1": {"Vzz_1e21_V_per_m2": -3.9, "asymmetry": 0.95, "isotope": "17O", "quadrupole_coupling_size_MHz": 2.41, "highest_NQR_line_MHz": 0.644}, "O2": {"Vzz_1e21_V_per_m2": -0.5, "asymmetry": 0.92, "isotope": "17O", "quadrupole_coupling_size_MHz": 0.31, "highest_NQR_line_MHz": 0.083}}}, "ground_state": {"method": "r²SCAN+U", "program": "dft", "energy_above_hull_meV_per_atom": 51, "magnetic_order": "antiferromagnetic"}, "notes_on_the_results": {"notes": ["In 10²¹ V/m², Vzz comes out as +13.0 (asymmetry 0.90) at Np. That isn't given as a value, since the f shell may be partly filled, and this calculation can't be relied on for which of its orbitals are filled.", "The gradients are those of the magnetic state, whose order, uneven filling of the orbitals or slight distortion can give a site a gradient or an asymmetry that the structure's symmetry forbids. Where it makes a site's atoms differ, the largest is given. Vzz runs from −24.4 to −23.5 at W and from −0.50 to +0.43 at O2. An NQR line leaves out the hyperfine field of that order, which would split it.", "Where the asymmetry is near 1, Vzz's sign and axis say little.", "The remaining notes are on the crystal's structure and ground state.", "An order of the f orbitals shifts atoms by up to 0.02 Å, which is averaged out in the structure that is given.", "The electrons with a U may settle in several states, and this is the lowest that a search found in this cell.", "The ground state's band edges weren't searched for again with spin–orbit coupling, so its gap with that may be too wide."]}, "run_times": {"this_property": ["r²SCAN+U single point with electric field gradients (36 atoms, 150 k-points, spin-polarised): 4.5 min on 16 vCPUs (Intel Xeon)."]}}